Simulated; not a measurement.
{"formula": "RbNaSO4", "space_group": "P31c", "property": "refractive index and optical absorption", "method": {"name": "r²SCAN by independent particles, moved to HSE06's gap, without excitons, local fields, phonons or spin–orbit coupling", "program": "dft", "known_error": "In our tests on 54 crystals with direct gaps over 1.2 eV, it missed the refractive index measured below the gap by 3% on average, while Abbe numbers were about a quarter too high, and absorption near the edge was often only half the measured."}, "notes": ["The onsets share the error of HSE06's gap. In our tests on 19 crystals other than halides to which it gave over 6 eV, HSE06 missed the measured gap, mostly an edge of absorption, by 0.65 eV on average, and was usually too narrow.", "The remaining notes are on the crystal's structure and ground state.", "The gap in r²SCAN is typically 20 to 30% too narrow, by our tests."], "values": {"refractive_index_at_long_wavelengths": 1.48, "electronic_permittivity": 2.19, "refractive_index_at_589_nm": 1.49, "birefringence_at_long_wavelengths": 0.001, "birefringence_at_589_nm": 0.001, "abbe_number": 81, "onset_of_direct_absorption_at_1_per_μm_eV": 7.92, "onset_above_band_gap_eV": 1.41, "onset_of_direct_absorption_at_10_per_μm_eV": 9.07, "direct_absorption_at_589_nm_per_μm": 0, "efficiency_of_an_ideal_solar_cell_0.5_μm_thick_by_direct_absorption_percent": 0.0}, "structure": {"cell": {"a": 5.479, "c": 9.184}, "sites": [["Rb", "2a", 0, 0, 0], ["Na", "2b", "1/3", "2/3", 0.2035], ["S", "2b", "1/3", "2/3", 0.8014], ["O", "2b", "1/3", "2/3", 0.963], ["O", "6c", 0.1012, 0.3924, 0.7486]], "relaxed_in": "r²SCAN", "starting_structure": "a calculated one, made by putting other elements into a structure from the Materials Project or the Crystallography Open Database and relaxing it with the learned potential PET-OMat"}, "ground_state": {"method": "r²SCAN", "program": "dft", "energy_above_hull_meV_per_atom": 24, "magnetic_order": "none"}, "notes_on_the_results": {"notes": ["Every transition is moved up by 1.12 eV, which makes the least direct gap 6.50 eV, as in HSE06. That is also its band gap.", "The transition across r²SCAN's least direct gap, at Γ, is forbidden or nearly so: its Kane energy 2|p|²/m is under 0.01 eV. The first transition at that point whose mean Kane energy is 1 eV or more lies 1.91 eV higher.", "Direct absorption that is under 1 per μm, but can still matter in a thick piece, begins at the least direct gap of 6.50 eV.", "The polarisations' onsets lie close together: their spread, from where one reaches 1 per μm to where all do, is 0.04 eV.", "Up to 14 eV, the mean ε₂, smoothed by 0.1 eV, has peaks of 2.1 at 10.4 eV and 3.4 at 11.7 eV.", "The remaining notes are on the crystal's structure and ground state.", "Another structure of this formula, one from Alexandria in space group P2_1/m, lies 11 meV per atom below the crystal."]}, "run_times": {"this_property": ["HSE06 single point (14 atoms, 32 k-points): 13 s on 16 vCPUs (Intel Xeon).", "r²SCAN single point with independent-particle optics (14 atoms, 75 k-points, 97 bands, k·p interpolation between the k-points): 43 s on 4 vCPUs (Intel Xeon).", "r²SCAN single point with independent-particle optics (14 atoms, 75 k-points, 1 k-point for the optics, 30 empty bands): 17 s on 4 vCPUs (Intel Xeon).", "Together these used 7.5 vCPU-minutes."]}}